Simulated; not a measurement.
{"formula": "RbMgFe2Br8", "space_group": "P1", "property": "effective masses", "method": {"name": "r²SCAN+U+rVV10 without spin–orbit coupling or phonons, as the bare bands' conductivity masses, averaged over each edge's carriers at 300 K", "program": "The DFT code and BoltzTraP2 26.3.1"}, "notes": ["A carrier's mass is the harmonic mean over directions.", "The distance to the next band is the least at one k-point, among the states within 0.1 eV of the edge.", "A density-of-states mass is that of one band with both spins which would hold as many carriers.", "The moments are held in their order, which a real crystal may have lost at 300 K. Another order, even of nearly the same energy, can halve or double a heavy mass.", "Values are capped at 50 mₑ. A heavier mass is only rough, and the interpolation's noise can make it far too light.", "These masses can depend strongly on the U, and with the same U two codes differed by a quarter in one of our tests. Real carriers in such a crystal may hop as small polarons, which are left out.", "Coordinates of k are in the reciprocal axes of the conventional cell.", "The remaining notes are on the crystal's structure and ground state.", "In our tests on five chlorides and bromides, the gap in r²SCAN with a U was up to 1.5 eV too narrow.", "r²SCAN+U+rVV10 can choose the wrong magnetic order, or give one to a crystal that really has none.", "With a U, an order of the d orbitals can distort a crystal far more than it really does."], "caution": "Some of these results are doubtful; see the notes after them.", "values": {"electron_mass_mₑ": 12, "electron_masses_by_direction_mₑ": {"at 20° from the normal to the ac plane": 7.9, "at 20° from a": 8.9, "along c": "over 50"}, "electron_density_of_states_mass_mₑ": 8.1, "effective_density_of_conduction_states_at_300_K_per_cm3": 5.8e+20, "conduction_bottom_at": "zone-boundary point k = (0, 0.5, 0)", "distance_to_the_next_conduction_band_of_its_spin_eV": 0.01, "distance_to_the_conduction_bottom_of_the_other_spin_eV": 2.05, "hole_mass_mₑ": 7.4, "hole_masses_by_direction_mₑ": {"at 9° from a": 5.1, "at 9° from the normal to the ac plane": 5.3, "normal to the ab plane": 47}, "hole_density_of_states_mass_mₑ": 4.5, "effective_density_of_valence_states_at_300_K_per_cm3": 2.4e+20, "valence_top_at": "zone-boundary point k = (0, 0, 0.5)", "distance_to_the_next_valence_band_of_its_spin_eV": 0.86, "distance_to_the_valence_top_of_the_other_spin_eV": 0.6}, "structure": {"cell": {"a": 6.631, "b": 6.66, "c": 9.419, "alpha": 90.17, "beta": 90.55, "gamma": 119.67}, "sites": [["Rb", "1a", 0, 0, 0], ["Mg", "1a", 0.0024, 0.0011, 0.5348], ["Fe", "1a", 0.3327, 0.6645, 0.2754], ["Fe", "1a", 0.6709, 0.337, 0.7627], ["Br", "1a", 0.0239, 0.3374, 0.6827], ["Br", "1a", 0.319, 0.9796, 0.6823], ["Br", "1a", 0.3244, 0.3183, 0.3469], ["Br", "1a", 0.329, 0.6614, 0.0288], ["Br", "1a", 0.6588, 0.3228, 0.0175], ["Br", "1a", 0.6686, 0.6869, 0.681], ["Br", "1a", 0.6795, 0.0039, 0.3466], ["Br", "1a", 0.9945, 0.6751, 0.3455]], "relaxed_in": "r²SCAN+U+rVV10 (U = 2.5 eV on Fe)", "starting_structure": "a calculated one from the Alexandria database"}, "ground_state": {"method": "r²SCAN+U+rVV10", "program": "dft", "energy_above_hull_meV_per_atom": 63, "magnetic_order": "ferrimagnetic", "kind_of_order_is_decided_in_this_method": false}, "notes_on_the_results": {"notes": ["Electrons, whose edge lies at the zone-boundary point k = (0, 0.5, 0): 7.88 mₑ at 20° from the normal to the ac plane, 8.95 at 20° from a and 63 along c, with a harmonic mean of 11.8. Their density-of-states mass, that of one band with both spins which would hold as many carriers as all their valleys do, is 8.15 mₑ. At the edge's own wavevector, the next band of its spin lies 0.10 eV higher. Among the states within 0.1 eV of the edge, that vertical distance falls to about 0.01 eV. The other spin's edge lies about 2.05 eV higher.", "HSE06 puts the conduction bottom near k = (0.25, −0.58, 0.25), so the electrons' masses may differ from these.", "The gap of these bands, 0.78 eV, is well under HSE06's, 1.37, but HSE06 can overstate the gaps of such compounds, so either may be the nearer.", "The remaining notes are on the crystal's structure and ground state.", "The crystal's relaxation began in space group P-3 with 12 atoms in the primitive cell, and didn't keep that symmetry.", "Against the structure on which the magnetic orders were first compared, the lowest one's relaxation shifts atoms by up to 0.17 Å."], "on_the_method": {"known_error": "We have no test on magnets or on bands as narrow as its electrons' and holes', whose masses depend strongly on the functional and the U, and whose real carriers often hop as small polarons."}}, "run_times": {"this_property": ["r²SCAN+U+rVV10 single point with band energies, 4 runs (12 atoms, 120 k-points, spin-polarised): from 68 s (bands at 74 k-points) to 4.0 min (bands at 301 k-points) on 16 vCPUs (Intel Xeon), summing to 10 min.", "BoltzTraP2, band interpolation and Boltzmann transport (12 atoms, 6 bands, 335 irreducible k-points): 4 s on 4 vCPUs (AMD EPYC).", "Together these used 2.7 vCPU-hours."]}}